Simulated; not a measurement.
{"fragment": "CH3CH2CH", "formula": "C3H6", "face": "η₂-CuAl(001)", "about": "Part of a network of reactions for the thermal atomic layer deposition of CuAl on itself. The slab was cut from the crystal at rev-vdW-DF2's lattice (a = 12.064, b = 4.085, c = 6.914 Å), and is 11.3 Å thick, with its lowest 70% of atoms held and Al and Cu outermost. That cell is monoclinic, with β = 124.9°. In rev-vdW-DF2 it had the lowest surface energy of 43 endings of 6 low-index faces that aren't polar, each in its smallest cell, at chemical potentials midway between those of the film's equilibria with its two neighbouring solids. In rev-vdW-DF2's tests of this slab with Cl, CO and an adatom, a finer k-mesh than the energies' moved an energy of adsorption by up to 0.02 eV (1.6%), a wider cell (where the site was the same) by 0.01 eV (1.1%), and more held layers by 0.05 eV (3.6%), where the percentages are of those energies' mean size. The film is taken to be this form of the crystal, though it may grow in another, or be amorphous.", "method": "Plane-wave PAW DFT. rev-vdW-DF2 made the structures and vibrations, from starts that learned potentials proposed, and r²SCAN+rVV10, optB88-vdW and RPBE are single points on those structures. optB88-vdW is close kin to rev-vdW-DF2, so their agreement shows little, and RPBE has no dispersion, so it binds large fragments too weakly. A star marks what is adsorbed. Each fragment is alone in its cell on a clean face, where a film that grows is crowded and rough. Energies are electronic, with no zero-point energy unless they say so. The slab is Al60Cu55, with its lowest 80 atoms held, in a cell of 1.23 nm² by 30 Å, with a dipole correction. Its k-mesh is 2×2 shifted for structures and 3×3 shifted for energies, which are extrapolated from a Gaussian smearing of 0.2 eV. Each energy had a search for lower electronic states. rev-vdW-DF2's also tested for a magnet, and the other methods have spin only where it found one. Free molecules and solids were relaxed in rev-vdW-DF2 too, in cells and meshes of their own, and each method has one cutoff for them and the slab. Atoms count as bonded within 1.22 times the sum of their covalent radii plus 0.1 Å, and hollows of different stacking aren't told apart. Wavenumbers are with the slab held still, so by the reduced mass the stretch of a bond to one of its atoms is too low, by up to about half where that atom is much the lighter.", "search": "The learned potential PET-MAD relaxed 112 starts, which were made by docking it at random sites. It then tried 64 changes to the lowest. Another learned potential relaxed 144 more starts. DFT relaxed 5 of the proposed structures.", "known_errors": ["Against 9 binding energies of H, O and small molecules on Ru, Rh and Ir, derived from measurements, the mean absolute error was 0.33 eV (29% of the mean size) in rev-vdW-DF2, 0.49 (43%) in r²SCAN+rVV10, 0.33 (29%) in optB88-vdW and 0.29 (25%) in RPBE. In rev-vdW-DF2, all of them were too strong. RPBE's error is mostly that of NH₃ and two alkanes, which it binds too weakly or not at all. In rev-vdW-DF2, 7 differences between them of over 0.2 eV (0.61 on average) were 25% off, and 100% had the right sign. So rev-vdW-DF2 missed our pass mark (0.2 eV and 25%, with differences under 50% off and 85% right in sign). Trends between faces are barely tested. No measured case had a halogen, a precursor or a large ligand, or was on Mo or a compound.", "A random 75 early fragments were searched again, about three times as hard and from another seed. In rev-vdW-DF2 that found a state over 0.1 eV lower (3% of a mean formation energy) in 6 of them, by at most 0.8 eV. The larger ones among them had had about 50 to 65 starts on PET-MAD, where later ones have 112."], "first_starts_that_became_something_else_on_PET-MAD": {"CH3CHCH2*": 1}, "formation_energy_eV": {"reaction": "3 CH4(g) → CH3CH2CH* + 3 H2(g)", "rev-vdW-DF2": 1.91, "r²SCAN+rVV10": 2.31, "optB88-vdW": 1.76, "RPBE": 2.75, "range": "0.99 eV, 45% of their mean size (0.55 eV without RPBE)", "signs": "agree"}, "in_rev-vdW-DF2": {"bonded": "C to 2 Al", "bonds_to_the_slab_Å": {"C1–Al(s)": [2.05, 2.06]}, "own_bonds_Å": {"C1–H2": 1.11, "C1–C3": 1.53, "C3–H4": 1.11, "C3–H5": 1.11, "C3–C6": 1.53, "C6–H7": 1.1, "C6–H8": 1.1, "C6–H9": 1.1}, "bader_charge_e": -1.3, "bader_charges_e": {"C1": -1.23, "H2": -0.02, "C3": 0.06, "H4": -0.06, "H5": -0.02, "C6": 0.03, "H7": -0.01, "H8": -0.01, "H9": -0.03}, "work_function_eV": {"clean": 4.09, "with_it": 4.17}, "largest_move_of_a_slab_atom_Å": 0.68, "wavenumbers_cm-1": "50 80 122 211 236 289 423 534 753 781 873 964 1028 1044 1164 1250 1281 1351 1400 1438 1440 2791 2881 2894 2920 2983 2997", "poses_and_their_eV_above_it_on_the_structures_mesh": [["C to 2 Al", 0.0], ["C to 2 Al", 0.16], ["C to 1 Al and 1 Cu", 0.54]], "structure_Å": "C1 0.00 0.00 1.67; H2 -0.97 -0.12 2.19; C3 1.13 0.09 2.70; H4 2.11 0.14 2.17; H5 1.18 -0.83 3.30; C6 1.03 1.30 3.63; H7 0.07 1.29 4.18; H8 1.85 1.31 4.37; H9 1.07 2.24 3.06; Al(s) -0.13 1.52 0.30; Al(s) 0.08 -1.52 0.31"}, "run_times": ["a search for a fragment's poses with the learned potential PET-MAD (124 atoms): 948 s on 16 vCPUs (Intel Xeon).", "relaxations with a learned potential, and not DFT (124 atoms): 20 s on one shared H100.", "rev-vdW-DF2 relaxation of a slab, 6 runs (115 to 124 atoms): 83 to 205 s each on 16 vCPUs (AMD EPYC, Intel Xeon).", "rev-vdW-DF2 single point on a slab, with a search for lower electronic states, 3 runs (115 to 124 atoms): 36 to 521 s each on 16 vCPUs (AMD EPYC).", "r²SCAN+rVV10 single point on a slab, with a search for lower electronic states, 2 runs (115 to 124 atoms): 228 to 239 s each on 16 vCPUs (AMD EPYC).", "optB88-vdW single point on a slab, with a search for lower electronic states, 2 runs (115 to 124 atoms): 95 to 135 s each on 16 vCPUs (AMD EPYC, Intel Xeon).", "RPBE single point on a slab, with a search for lower electronic states, 2 runs (115 to 124 atoms): 85 to 152 s each on 16 vCPUs (AMD EPYC, Intel Xeon).", "rev-vdW-DF2 force constants of an adsorbate by finite differences in the DFT code, 2 runs (124 atoms): 1,044 to 2,377 s each on 16 vCPUs (AMD EPYC, Intel Xeon)."]}